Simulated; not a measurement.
{"formula": "NiP2Se6", "space_group": "C2", "property": "Bader charges", "method": {"name": "r²SCAN+rVV10, with Bader's analysis of the density", "program": "our DFT code", "known_error": "In our tests on over 100 crystals, our DFT code's and VASP's mean charges of an element differed by 0.01 e in the median, and by about 0.3 e at most, in perchlorates, where our DFT code's match a calculation with all the electrons."}, "notes": ["A Bader charge is not an oxidation state: in a salt it's usually smaller, and in an alloy it also counts how the atoms share the space.", "Our own script averages the atoms' charges, and gives any maximum of the density on a bond between two like atoms of a non-metal or metalloid to those atoms."], "caution": "The crystal's structure or ground state is in some doubt; see the notes after the results.", "structure": {"cell": {"a": 6.084, "b": 10.543, "c": 6.838, "beta": 106.07}, "sites": [["Ni", "2a", 0, 0, 0], ["P", "4c", 0.0515, 0.667, 0.1648], ["Se", "4c", 0.2271, 0.8501, 0.245], ["Se", "4c", 0.224, 0.1511, 0.2422], ["Se", "4c", 0.2265, -0.001, 0.7591]], "relaxed_in": "r²SCAN+rVV10", "starting_structure": "a calculated one from the Alexandria database"}, "values": {"mean_charges_e": {"Ni": 0.55, "P": 0.36, "Se": -0.21}, "mean_basin_volumes_Å3": {"Ni": 10.9, "P": 14.8, "Se": 28.4}}, "ground_state": {"method": "r²SCAN+rVV10", "program": "our DFT code", "energy_above_hull_meV_per_atom": 45, "magnetic_order": "none"}, "notes_on_the_results": {"notes": ["The remaining notes are on the crystal's structure and ground state.", "In r²SCAN+rVV10, a gap as narrow as this crystal's is often half the real one, or less."]}, "run_times": {"this_property": ["Our DFT code, r²SCAN+rVV10 single point with Bader charges (9 atoms, 180 k-points): 48 s on 4 vCPUs (AMD EPYC)."]}}